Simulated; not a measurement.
{"formula": "Rb7Au5O2", "space_group": "Immm", "property": "electric field gradients and quadrupole couplings", "method": {"name": "r²SCAN", "program": "dft", "known_error": "These runs use's own PAW data, which differ from the ground state's."}, "notes": ["The gradients are for atoms at rest. Vzz is the tensor's principal value of largest size. A coupling is the size of eQVzz/h, for the isotope's tabulated quadrupole moment Q (Stone, IAEA, INDC(NDS)-0833, 2021). A site's number counts its element's sites in the structure's order.", "Spin–orbit coupling is left out, which can move the gradients at and beside Au. In our tests it moved some heavy elements' by next to nothing, and Bi's in Bi₂Se₃ by over half.", "The remaining notes are on the crystal's structure and ground state.", "In an intermetallic compound, boride, carbide or silicide of a transition metal, the gap in r²SCAN can be too wide as well as too narrow.", "With spin–orbit coupling a gap in r²SCAN is usually too narrow, so it needn't be nearer the real one than the gap without."], "structure": {"cell": {"a": 5.681, "b": 9.345, "c": 16.535}, "sites": [["Rb", "2a", 0, 0, 0], ["Rb", "4h", 0, 0.2108, 0.5], ["Rb", "8l", 0, 0.278, 0.1669], ["Au", "2d", 0.5, 0, 0.5], ["Au", "4i", 0, 0, 0.3079], ["Au", "4j", 0.5, 0, 0.1523], ["O", "4g", 0, 0.2849, 0]], "relaxed_in": "r²SCAN", "starting_structure": "a measured one from the Crystallography Open Database"}, "values": {"sites": {"Rb1": {"Vzz_1e21_V_per_m2": -13.9, "asymmetry": 0.18, "isotope": "87Rb", "quadrupole_coupling_size_MHz": 44.8, "highest_NQR_line_MHz": 22.5}, "Rb2": {"Vzz_1e21_V_per_m2": -12.0, "asymmetry": 0.01, "isotope": "87Rb", "quadrupole_coupling_size_MHz": 38.6, "highest_NQR_line_MHz": 19.3}, "Rb3": {"Vzz_1e21_V_per_m2": -5.71, "asymmetry": 0.31, "isotope": "87Rb", "quadrupole_coupling_size_MHz": 18.4, "highest_NQR_line_MHz": 9.35}, "Au1": {"Vzz_1e21_V_per_m2": -58.7, "asymmetry": 0.01, "Vzz_axis": "along b (towards a neighbouring O)", "isotope": "197Au", "quadrupole_coupling_size_MHz": 777, "highest_NQR_line_MHz": 388}, "Au2": {"Vzz_1e21_V_per_m2": 5.27, "asymmetry": 0.4, "Vzz_axis": "along b", "isotope": "197Au", "quadrupole_coupling_size_MHz": 69.7, "highest_NQR_line_MHz": 35.8}, "Au3": {"Vzz_1e21_V_per_m2": 3.24, "asymmetry": 0.42, "Vzz_axis": "along b", "isotope": "197Au", "quadrupole_coupling_size_MHz": 42.8, "highest_NQR_line_MHz": 22.0}, "O": {"Vzz_1e21_V_per_m2": 10.6, "asymmetry": 0.04, "isotope": "17O", "quadrupole_coupling_size_MHz": 6.53, "highest_NQR_line_MHz": 1.96}}}, "ground_state": {"method": "r²SCAN", "program": "dft", "energy_above_hull_meV_per_atom": 4, "magnetic_order": "none"}, "notes_on_the_results": {"notes": ["By Löwdin's projections in the DFT code, Au1's d orbitals hold 9.52 electrons, and dxy + dx²−y² − (dxz + dyz)/2 − dz² is +0.44, with z along the axis of Vzz; Au2's d orbitals hold 9.95 electrons, and dxy + dx²−y² − (dxz + dyz)/2 − dz² is 0.00, with z along the axis of Vzz; Au3's d orbitals hold 9.95 electrons, and dxy + dx²−y² − (dxz + dyz)/2 − dz² is 0.00, with z along the axis of Vzz. These counts move charge from anions to cations, so they compare only between sites with like neighbours, and to about 0.03 electron. A positive imbalance makes Vzz more positive, but uneven p orbitals, which aren't counted, often outweigh it.", "The gradient at Au1, Au2 and Au3 is less sure than the known error says. Those of linear gold(I) were 11 to 38% too small, and those of square-planar gold(III) up to 1.9 mm/s off, most of all where the measured one is near zero."]}, "run_times": {"this_property": ["r²SCAN single point with electric field gradients (14 atoms, 96 k-points): 44 s on 4 vCPUs (Intel Xeon).", "r²SCAN single point (14 atoms, 96 k-points): 31 s on 4 vCPUs (AMD EPYC).", "Together these used 5.0 vCPU-minutes."]}}